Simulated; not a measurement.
{"title": "Selective deposition: binding and first reactions of C₆H₆ [benzene] on bare Ru(0001)", "notation": "A star marks what is bound to the surface.", "series": [{"series": "Selective deposition: C₆H₆ [benzene] on each surface", "what_changes": "the surface"}, {"series": "Selective deposition: each inhibitor on bare Ru(0001)", "what_changes": "the inhibitor"}], "method": {"slab": "The slab was cut from the bulk crystal, with 4 atomic layers. The lowest 2 are held at the bulk's places. For this record DFT relaxed all but the 32 held atoms of the slab's 64 (Ru₆₄), in a periodic cell of 10.79 by 10.79 Å at 120° (1.01 nm²) that is 25 Å high.", "dft": "Plane-wave PAW DFT, with a cutoff of 510 eV (around which the plane waves fade out), a 3×3 mesh of k-points shifted from Γ by 0.5 and 0.5 of a step, Gaussian smearing of 0.2 eV and a dipole correction. Each gas is one molecule in a box, at the same cutoff. Structures were converged on r²SCAN+rVV10's own forces, to 0.03 eV/Å unless a doubt says otherwise, by our optimiser, in which a learned potential only chooses the next point. Each energy is then a single point with a search for lower electronic states, magnetic ones included. The values in optB88-vdW, rev-vdW-DF2 and RPBE are such single points on r²SCAN+rVV10's structures, and not those methods' own minima or saddles. RPBE has no dispersion term, so can put a state that dispersion binds, as it does a large adsorbed molecule, far too high.", "search_for_poses": "Poses of the whole molecule were proposed by the learned potential PET-MAD-S 1.6.0 and another learned potential, from 240 starts and by brief heating. DFT relaxed 3 of the lowest. The bound state is the lowest that stayed whole, of those and of the reactions' own starts, and a lower one may exist.", "search_for_reactions": "The sorts of reaction were chosen by rule, from the molecule's groups and the face's sites. Each was searched with the potential PET-MAD (PET-MAD-S 1.6, learned from r²SCAN without spin), with D3(BJ) added, from many docked starts at a few sites of each kind and from the lowest poses, by climbing from half-made bonds and by driving them. DFT followed the likeliest paths of the likeliest sorts, going by their tops and by how firmly their products are held. A product is its own path's, and a lower one may lie at another site. A saddle has a negative curvature in DFT, and was followed down on both sides. No barrier was searched for between the gas, the bound state and a path's own start. A lower path, or another reaction altogether, may exist.", "warnings": "The optimiser's points go through the program's interface for dynamics, which can warn of a trajectory's energy whenever the search jumps to an unrelated structure. A real change of electronic state at a given structure shows against its single point, and is then listed as a doubt.", "states": "All of these are r²SCAN+rVV10's, unless a key names another method. An atom's number is its place in the cell, and a bonded neighbour is any atom within about 1.3 times the sum of the covalent radii, which at a saddle can be a mere contact. Energies count from the surface before the step, with any arriving gas far away. An imaginary wavenumber is from DFT's curvature along a direction that the optimiser's model gave, so its size is a lower limit. Where a molecule has no bound empty level, its LUMO is a state of its box. A d band's centre is taken from 10 eV below the Fermi level to 5 eV above. The dipole is the whole cell's, and is positive where its positive end is on top. Lists of vibrations hold the other atoms still, and so can give a smaller imaginary one. Positions are those of the molecule and the atoms that hold it, with the vacuum along +z."}, "known_errors": ["This method's transition states missed our check against measurements: r²SCAN+rVV10 put 18 of 19, mostly of small molecules on silicon and metals, lower against the gas than experiments do, and was off by 0.38 eV on average (76% of their mean size, or 3.7 decades in a rate at 250 °C), and rev-vdW-DF2 by 0.30 eV (59%). A second check judged r²SCAN+rVV10's mean errors by pass marks that we fixed beforehand. Its measurements are mostly of small molecules, and its desorptions mostly of weakly bound ones, near 200 K. The 55 free-energy barriers to desorption from metals were 22% off, mostly too high, which passes, but is no better than guessing one value for all (rev-vdW-DF2 was 30% off, mostly too low, and misses). Without Au and Ag r²SCAN+rVV10's error is 32%, which would miss. The 31 on bare oxides and graphite were 18% off, which passes (rev-vdW-DF2 was 29% off, and misses). The 20 prefactors of desorption were 1.5 decades off, mostly too high, which only just passes, but is no better than guessing one value for all. The 16 free-energy barriers to a first reaction on metals were 26% off, mostly too low, which misses (rev-vdW-DF2 was 26% off, mostly too low, and misses). The 14 free-energy barriers to a layer's decomposition on metals were 51% off, mostly too high, which misses, and is no better than guessing one value for all (rev-vdW-DF2 was 50% off, and misses). The worst was four times too high, in a perfect layer that left its fragments no free site, and 3 more layers gave no value. The 10 chances that a precursor reacts at a collision were 4.2 decades off, too high in 8, which misses, and is no better than guessing one value for all (rev-vdW-DF2 was 4.0 decades off, too high in 8, and misses). About half of those references are our estimates from the dose that saturates a face, whereas the calculation is for its best site. The 12 chances that H₂ or CH₄ reacts at a collision with a metal were 1.6 decades off, too high in 12, which passes (rev-vdW-DF2 was 1.0 decades off, too high in 10, and passes). The 43 full layers' densities were 27% off, which misses. On metals the outcome was right for 42 of 43 molecules that react on heating, and 18 of 27 that leave whole, which misses. Another 5 of its slowest cases hadn't ended. No rate was checked for a precursor of Mo, Ru or Hf, on a native oxide, or for any precursor on a layer.", "In r²SCAN+rVV10, 39 bound states moved by 0.02 eV on average (1% of the binding), and by 0.2 eV at most. The tops of 34 fastest reactions moved by 0.11 eV (11% of the barrier): four were lower by 0.1 to 0.5 eV, and three were higher, the worst by 0.8 and 1.2 eV. Once a slower reaction's top fell by 0.5 eV, which made it the fastest. Both searches share their potentials and their rules for sites, so they can miss the same path.", "Outside the rates, energies are electronic ones, extrapolated to no smearing, with no zero-point, thermal or entropy terms and no spin–orbit coupling. They hold for this slab and coverage, and the slab's size wasn't varied for this case.", "The face is one ideal slab, without steps, defects or impurities other than any that its description names, and it carries one such molecule in each cell.", "These are calculated steps on ideal slabs, and no forecast of whether or where a film grows, even where the methods agree. A rule that we built on such steps called 22 of 50 published cases of selective deposition rightly (44%), where always saying “no selectivity” gets 25."], "binding": {"value": {"quantity": "adsorption energy, which is negative where it binds. With its sign turned it's the barrier to desorption, if none lies in the way of adsorption", "eV": {"r²SCAN+rVV10": -2.77, "optB88-vdW": -2.13, "rev-vdW-DF2": -2.39, "RPBE": -0.57}, "agreement": "The slab's 3 methods with dispersion agree on the sign, and span 0.64 eV, or 23% of r²SCAN+rVV10's value. RPBE, without dispersion, has the same sign as r²SCAN+rVV10."}, "relaxed_poses_above_the_lowest_in_r²SCAN+rVV10_eV": "0.00, 0.00, 0.07. These are the relaxations' own energies, before any search for a lower magnetic state.", "held_by": "3 bonds between its C and the face's Ru", "shortest_distances_Å": {"its C to the face's Ru": 2.14}, "its_most_stretched_bond": "C–C, by 4%", "states": {"the surface alone": {"bonded_neighbours_Å": {"Ru50": "9 Ru at 2.57 to 2.70", "Ru54": "9 Ru at 2.57 to 2.70"}, "bader_charges_e": {"Ru50": -0.06, "Ru54": -0.06}, "work_function_eV": 5.15, "d_band_centres_from_the_fermi_level_eV": {"Ru50": -1.65, "Ru54": -1.65}, "dipole_e_Å": 0.02}, "the free molecule": {"bonded_neighbours_Å": {"C65": "H71 1.08, C66 1.39, C70 1.39", "C66": "H72 1.08, C65 1.39, C67 1.39", "C70": "H76 1.08, C69 1.39, C65 1.39"}, "bader_charges_e": {"C65": -0.01, "C66": -0.01, "C70": -0.01}, "homo_lumo_gap_eV": {"r²SCAN+rVV10": 5.53}}, "the bound molecule": {"bonded_neighbours_Å": {"Ru50": "C66 2.15, 9 Ru at 2.59 to 2.76", "Ru54": "C70 2.14, 9 Ru at 2.60 to 2.76", "C65": "H71 1.09, C70 1.44, C66 1.44", "C66": "H72 1.08, C67 1.44, C65 1.44, Ru50 2.15", "C70": "H76 1.08, C69 1.44, C65 1.44, Ru54 2.14"}, "bader_charges_e": {"Ru50": 0.11, "Ru54": 0.11, "C65": -0.13, "C66": -0.11, "C70": -0.11, "sum over the atoms from the gas": -0.39}, "work_function_eV": 4.11, "dipole_e_Å": 0.58}}, "vibrations": {"method": "r²SCAN+rVV10, harmonic, with imaginary wavenumbers written as negative", "moving_atoms": "C6H6", "zero_point_energy_less_the_reactants_eV": -0.08, "wavenumbers_per_cm": [3146, 3145, 3145, 3048, 3045, 3044, 1437, 1435, 1393, 1393, 1356, 1305, 1136, 1112, 1111, 1013, 951, 949, 894, 872, 872, 865, 771, 770, 760, 647, 562, 562, 500, 499, 260, 256, 256, 83, 82, 71]}, "positions_Å": "Ru50 -0.04 3.10 12.34; Ru54 2.72 3.10 12.34; Ru55 1.34 5.49 12.34; C65 1.35 2.46 14.41; C66 0.10 3.17 14.48; C67 0.12 4.60 14.42; C68 1.35 5.34 14.48; C69 2.59 4.60 14.41; C70 2.60 3.17 14.48; H71 1.35 1.41 14.68; H72 -0.77 2.67 14.89; H73 -0.80 5.13 14.69; H74 1.35 6.34 14.89; H75 3.50 5.13 14.69; H76 3.47 2.67 14.89"}, "reactions": [{"sort": "scission of one of its C–H bonds", "equation": "C₆H₆ → C₆H₅* + H*, by C–H scission", "reacting_bonds": {"where_the_path's_search_began": "at a C bonded to two C and one H, over one Ru atom", "bonds_to_break": ["C66–H72"], "pairs_that_the_search_drew_together": ["H72–Ru50", "C66–Ru50"]}, "outcome": "One saddle was found on the path.", "values": [{"quantity": "barrier, from the bound molecule to the highest saddle", "eV": {"r²SCAN+rVV10": 0.87, "optB88-vdW": 0.91, "rev-vdW-DF2": 0.85, "RPBE": 0.9}, "agreement": "The slab's 3 methods with dispersion span 0.06 eV, or 7% of r²SCAN+rVV10's value."}, {"quantity": "energy of the highest saddle, from the reactants apart", "eV": {"r²SCAN+rVV10": -1.9, "optB88-vdW": -1.22, "rev-vdW-DF2": -1.54, "RPBE": 0.32}, "agreement": "The slab's 3 methods with dispersion agree on the sign, and span 0.68 eV, or 36% of r²SCAN+rVV10's value. RPBE, without dispersion, has the opposite sign to r²SCAN+rVV10."}, {"quantity": "reaction energy with all the products on the surface, from the reactants apart", "eV": {"r²SCAN+rVV10": -2.45, "optB88-vdW": -1.72, "rev-vdW-DF2": -2.05, "RPBE": -0.18}, "agreement": "The slab's 3 methods with dispersion agree on the sign, and span 0.73 eV, or 30% of r²SCAN+rVV10's value. RPBE, without dispersion, has the same sign as r²SCAN+rVV10."}], "states": [{"state": "the path's start", "is": "a minimum", "energy_eV": -2.54, "lengths_Å": {"C66–H72": 1.1, "H72–Ru50": 2.39, "C66–Ru50": 2.64}, "bonded_neighbours_Å": {"Ru50": "9 Ru at 2.57 to 2.75", "C66": "H72 1.10, C67 1.43, C65 1.45, Ru55 2.42", "H72": "C66 1.10"}, "bader_charges_e": {"Ru50": -0.02, "C66": -0.13, "H72": 0.05, "sum over the atoms from the gas": -0.37}, "work_function_eV": 4.08, "dipole_e_Å": 0.6, "other_bonds_since_the_reactants": "Ru54–C65, Ru55–C66, Ru55–C67, Ru55–C68 and Ru59–C69 formed"}, {"state": "the saddle", "is": "a saddle", "energy_eV": -1.9, "lengths_Å": {"C66–H72": 1.64, "H72–Ru50": 1.66, "C66–Ru50": 2.05}, "imaginary_wavenumber_per_cm": 857, "bonded_neighbours_Å": {"Ru50": "H72 1.66, C66 2.05, 9 Ru at 2.65 to 2.80", "C66": "C67 1.46, C65 1.46, Ru50 2.05, Ru55 2.39, Ru54 2.41", "H72": "Ru50 1.66"}, "bader_charges_e": {"Ru50": 0.1, "C66": -0.23, "H72": -0.05, "sum over the atoms from the gas": -0.54}, "work_function_eV": 4.16, "dipole_e_Å": 0.55, "other_bonds_since_the_reactants": "Ru54–C65, Ru54–C66, Ru54–C70, Ru55–C66, Ru55–C67, Ru55–C68 and Ru59–C69 formed"}, {"state": "the path's end", "is": "a minimum", "energy_eV": -2.45, "lengths_Å": {"C66–H72": 2.94, "H72–Ru50": 1.81, "C66–Ru50": 2.05}, "bonded_neighbours_Å": {"Ru50": "H72 1.81, C66 2.05, 9 Ru at 2.68 to 2.76", "C66": "C67 1.46, C65 1.46, Ru50 2.05, Ru55 2.39, Ru54 2.40", "H72": "Ru50 1.81, Ru61 1.93, Ru62 1.93"}, "bader_charges_e": {"Ru50": 0.21, "C66": -0.27, "H72": -0.27, "sum over the atoms from the gas": -0.83}, "work_function_eV": 4.26, "dipole_e_Å": 0.5, "other_bonds_since_the_reactants": "Ru54–C65, Ru54–C66, Ru54–C70, Ru55–C66, Ru55–C67, Ru55–C68, Ru59–C69, Ru61–H72 and 1 more formed"}], "vibrations_at_its_top": {"method": "r²SCAN+rVV10, harmonic, with imaginary wavenumbers written as negative", "moving_atoms": "C6H6Ru", "zero_point_energy_less_the_reactants_eV": -0.24, "wavenumbers_per_cm": [3135, 3132, 3129, 3110, 3106, 1838, 1430, 1401, 1361, 1354, 1310, 1201, 1127, 1107, 982, 980, 953, 909, 883, 871, 775, 759, 743, 650, 587, 564, 531, 472, 433, 404, 277, 265, 220, 200, 155, 125, 117, 61, -863]}, "positions_Å": {"the saddle": "Ru50 -0.08 3.07 12.48; Ru54 2.71 3.07 12.34; Ru55 1.31 5.49 12.35; Ru59 4.03 5.45 12.35; C65 2.28 3.01 14.42; C66 1.10 3.77 14.00; C67 1.02 5.16 14.43; C68 2.25 5.87 14.51; C69 3.53 5.18 14.49; C70 3.50 3.74 14.51; H71 2.19 2.00 14.80; H72 -0.31 2.94 14.12; H73 0.09 5.58 14.80; H74 2.24 6.90 14.85; H75 4.37 5.67 14.96; H76 4.39 3.22 14.86", "the path's end": "Ru50 -0.04 3.10 12.46; Ru54 2.72 3.08 12.33; Ru55 1.32 5.50 12.34; Ru59 4.04 5.45 12.35; Ru61 -1.36 0.76 12.32; Ru62 -2.73 3.12 12.32; C65 2.32 3.05 14.41; C66 1.13 3.78 13.99; C67 1.07 5.18 14.42; C68 2.30 5.89 14.51; C69 3.57 5.21 14.49; C70 3.54 3.77 14.52; H71 2.24 2.03 14.78; H72 -1.36 2.33 13.44; H73 0.14 5.61 14.78; H74 2.28 6.93 14.85; H75 4.42 5.71 14.95; H76 4.44 3.24 14.85"}}], "rates": {"about": "Rates are by transition-state theory, from each named method's energies on r²SCAN+rVV10's structures, with a value for each temperature. The spread is the range of the methods' logarithms. rev-vdW-DF2 and optB88-vdW are close kin, so their agreement shows little. Gases are ideal, with their translation, rigid rotation, symmetry number and spin. Calculated vibrations are r²SCAN+rVV10's harmonic ones, of the whole molecule and of the surface's light atoms that it engages. A small imaginary one counts as real, and any under 50 cm⁻¹ is raised to that. Every site is taken to cover 0.2 nm², to match the calculated one, to ignore its neighbours and to trap each molecule that strikes it while it's empty. Desorption follows from that by detailed balance. “At once” marks a constant over kT/h, about 10¹³ s⁻¹, where this theory fails and no spread is given. A reaction's rate is how fast an unreacted site is converted for good, if that were its only reaction. A product can fall back until its by-product leaves, or until a further step uses it up, which is assumed to take a second. Only the time that a site spends unreacted is counted, so a rate can exceed that step's. An H atom that splits off an arriving molecule on a metal is assumed not to return. The rate includes the wait for a molecule, so it can't exceed the collisions, and methods that all reach that limit may still differ on the barrier. Tunnelling, other conformers and a weakly bound molecule's free gliding are left out, so the spread isn't the whole error. These are single steps on an ideal face, and not rates of growth.", "celsius": [150, 250, 350, 450], "gas_pressure_Pa": 10, "log10_collisions_with_a_site_per_second": [4.5, 4.4, 4.4, 4.3], "the_whole_molecule": {"vibrations": "calculated", "entropy_of_adsorption_J_per_mol_K_at_250_C_and_1_bar": -166, "desorption": {"log10_prefactor_per_second_at_250_C": 16.9, "arrhenius_activation_energy_eV_at_250_C": {"r²SCAN+rVV10": 2.77, "rev-vdW-DF2": 2.39, "optB88-vdW": 2.13}, "log10_rate_constant_per_second": {"r²SCAN+rVV10": [-16.2, -9.8, -5.6, -2.5], "rev-vdW-DF2": [-11.6, -6.1, -2.5, 0.2], "optB88-vdW": [-8.5, -3.6, -0.4, 2.0], "spread": [7.7, 6.2, 5.2, 4.5]}}, "log10_share_of_sites_taken_if_it_did_not_react": {"r²SCAN+rVV10": [0.0, 0.0, 0.0, 0.0], "rev-vdW-DF2": [0.0, 0.0, 0.0, 0.0], "optB88-vdW": [0.0, 0.0, 0.0, 0.0], "spread": [0.0, 0.0, 0.0, 0.0]}}, "reactions": [{"equation": "C₆H₆ → C₆H₅* + H*, by C–H scission", "note": "By r²SCAN+rVV10 at 150 °C its H could return within a second, so its rate holds only if that H is carried off.", "vibrations": "calculated", "over_its_transition_state_from_the_bound_molecule": {"log10_prefactor_per_second_at_250_C": 13.0, "arrhenius_activation_energy_eV_at_250_C": {"r²SCAN+rVV10": 0.75, "rev-vdW-DF2": 0.72, "optB88-vdW": 0.78}, "log10_rate_constant_per_second": {"r²SCAN+rVV10": [4.1, 5.8, 6.9, 7.8], "rev-vdW-DF2": [4.4, 6.0, 7.1, 7.9], "optB88-vdW": [3.6, 5.4, 6.6, 7.5], "spread": [0.8, 0.6, 0.5, 0.4]}}, "log10_reverse_rate_constant_per_second": {"r²SCAN+rVV10": [6.7, 8.0, 8.9, 9.5], "rev-vdW-DF2": [7.2, 8.4, 9.2, 9.7], "optB88-vdW": [7.3, 8.4, 9.2, 9.8], "spread": [0.6, 0.4, 0.3, 0.3]}, "log10_chance_that_a_colliding_molecule_reacts_before_it_leaves": {"r²SCAN+rVV10": [0.0, 0.0, 0.0, 0.0], "rev-vdW-DF2": [0.0, 0.0, 0.0, 0.0], "optB88-vdW": [0.0, 0.0, 0.0, 0.0], "spread": [0.0, 0.0, 0.0, 0.0]}, "log10_rate_per_site_per_second": {"r²SCAN+rVV10": [3.9, 4.4, 4.4, 4.3], "rev-vdW-DF2": [4.1, 4.4, 4.4, 4.3], "optB88-vdW": [3.6, 4.4, 4.4, 4.3], "spread": [0.5, 0.0, 0.0, 0.0]}}]}, "run_times": ["placing of the adsorbate's starts, by geometry alone: 3 s on 4 vCPUs (Intel Xeon).", "relaxations with a learned potential, and not DFT, 2 runs (76 atoms): 2 to 19 s each on one shared H100.", "anneals by molecular dynamics, and relaxations with a learned potential, and not DFT, 2 runs (76 atoms): 35 to 60 s each on one shared H100.", "search for poses with the learned potential PET-MAD-S 1.6.0 and D3 (76 atoms): 697 s on 16 vCPUs (AMD EPYC).", "r²SCAN+rVV10 relaxation, with the learned potential PET-MAD choosing the steps, 5 runs (64 to 76 atoms): 82 to 170 s each on 16 vCPUs (AMD EPYC).", "r²SCAN+rVV10 single point, with a search for lower electronic states, 6 runs (64 to 76 atoms): 472 to 784 s each on 16 vCPUs (AMD EPYC, Intel Xeon).", "r²SCAN+rVV10 relaxation of a molecule in the DFT code, with the learned potential PET-MAD choosing the steps (12 atoms): 21 s on 8 vCPUs (AMD EPYC).", "r²SCAN+rVV10 single point of a molecule in the DFT code, with a search for lower electronic states (12 atoms): 30 s on 8 vCPUs (AMD EPYC).", "search for the step's paths with the learned potential PET-MAD and D3(BJ) (76 atoms): 1,194 s on 16 vCPUs (AMD EPYC).", "r²SCAN+rVV10 search for saddles and their ends in the DFT code, with the learned potential PET-MAD choosing the steps (76 atoms): 2,063 s on 16 vCPUs (AMD EPYC).", "rev-vdW-DF2 single point of a molecule in the DFT code, with a search for lower electronic states (12 atoms): 15 s on 8 vCPUs (AMD EPYC).", "optB88-vdW single point of a molecule in the DFT code, with a search for lower electronic states (12 atoms): 15 s on 8 vCPUs (AMD EPYC).", "RPBE single point of a molecule in the DFT code, with a search for lower electronic states (12 atoms): 8 s on 8 vCPUs (AMD EPYC).", "rev-vdW-DF2 single point, with a search for lower electronic states, 2 runs (64 to 76 atoms): 214 to 245 s each on 16 vCPUs (AMD EPYC).", "optB88-vdW single point, with a search for lower electronic states, 2 runs (64 to 76 atoms): 218 to 226 s each on 16 vCPUs (AMD EPYC).", "RPBE single point, with a search for lower electronic states, 2 runs (64 to 76 atoms): 225 to 271 s each on 16 vCPUs (AMD EPYC).", "rev-vdW-DF2 single points on 3 structures in the DFT code, with a search for lower electronic states (76 atoms): 686 s on 16 vCPUs (AMD EPYC).", "optB88-vdW single points on 3 structures in the DFT code, with a search for lower electronic states (76 atoms): 677 s on 16 vCPUs (AMD EPYC).", "RPBE single points on 3 structures in the DFT code, with a search for lower electronic states (76 atoms): 733 s on 16 vCPUs (AMD EPYC).", "r²SCAN+rVV10 force constants by finite differences in the DFT code, 4 runs (64 to 76 atoms): 227 to 2,759 s each on 16 vCPUs (AMD EPYC).", "r²SCAN+rVV10 force constants by finite differences in the DFT code (12 atoms): 213 s on 8 vCPUs (AMD EPYC)."]}